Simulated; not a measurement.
{"material": "Al(111) on YSi(010) (CrB structure)", "family": "metal films on ceramics with which they would react", "design": {"metal": "Al(111)", "substrate": "YSi(010)"}, "interface": "Al(111) on YSi(010) (CrB structure)", "metal_structure": "fcc", "model": "A clean film on a clean face, at 0 K. It is strained to a common cell with at least six of its atoms to a layer, and never to a smaller one or a multiple of that, even where the two lattices match, so it usually meets the face at many different sites. The work of adhesion is the work to part them, or twice the metal's surface energy if that is less. The contact angle follows from it by the Young–Dupré equation.", "method": "r²SCAN+rVV10 with PAW at 450 eV, in the DFT code. The learned potential PET-MAD searched for the face's reconstruction and the film's placing, and DFT relaxed the lowest that it found, with the ceramic's lower half held and the film's outer layers rigid. There is no dipole correction. Each material's crystal and surface energy, and an insulator's band edges, were calculated once beforehand, and aren't among this design's timed runs.", "check_against_measurements": {"summary": "This method failed its check. On 45 pairs that would react, changes in the work of adhesion were 1.3 J/m² from those of liquid drops, mostly read at second hand, where 0.45 was allowed and predicting none gives 0.94. Under half of the large changes had the right sign. The drops' works were divided by 0.78, for temperature. A real drop lies on the products of its reaction, while this film lies on the unreacted crystal. The angle was not scored, and the height and any barrier are unchecked.", "properties": {}}, "caution": "Some of these results are doubtful; see the notes after them.", "work_of_adhesion_J_per_m2": 1.81, "work_to_part_J_per_m2": 1.81, "work_to_part_before_sides_relax_J_per_m2": 2.29, "work_to_part_by_PET_MAD_J_per_m2": 1.65, "given_back_as_sides_relax_J_per_m2": {"film": 0.35, "ceramic": 0.13}, "contact_angle_degrees": 41, "metal_surface_energy_J_per_m2": 1.03, "ceramic_surface_energy_mean_of_both_faces_J_per_m2": 1.23, "first_layer_above_highest_ceramic_atom_angstrom": 2.42, "first_layer_to_nearest_ceramic_atom": {"Al–Y": {"least_angstrom": 2.97, "mean_angstrom": 3.12, "film_atoms": 14, "film_atoms_near_the_least": 14, "near_means_within_angstrom": 0.35}, "Al–Si": {"least_angstrom": 2.51, "mean_angstrom": 3.71, "film_atoms": 14, "film_atoms_near_the_least": 2, "near_means_within_angstrom": 0.35}}, "in_the_top_angstrom_of_a_cell_of_the_bare_face": "1 Y and 1 Si", "area_angstrom2": 98.3, "film_principal_strains": [0.0248, -0.0056], "angle_as_laid_between_film_shortest_in_plane_bond_and_face_shortest_repeat_degrees": 12.6, "k_mesh": [5, 2, 1], "crystals": ["YSi is indexed in Cmcm, with a = 4.275 Å, b = 10.536 Å, c = 3.833 Å, as DFT relaxed it. It started from the Materials Project's entry mp-9972, which PET-MAD relaxed first."], "structure_relaxed_by_PET_MAD": {"cell_angstrom": [[-4.275, 3.833, 0.0], [-12.825, -11.499, 0.0], [0.0, 0.0, 28.808]], "elements": ["Y", "Y", "Y", "Y", "Y", "Y", "Si", "Si", "Si", "Si", "Si", "Si", "Si", "Si", "Si", "Si", "Si", "Si", "Y", "Y", "Y", "Y", "Y", "Y", "Y", "Y", "Y", "Y", "Y", "Y", "Si", "Si", "Si", "Si", "Si", "Si", "Si", "Si", "Si", "Si", "Si", "Si", "Y", "Y", "Y", "Y", "Y", "Y", "Al", "Al", "Al", "Al", "Al", "Al", "Al", "Al", "Al", "Al", "Al", "Al", "Al", "Al", "Al", "Al", "Al", "Al", "Al", "Al", "Al", "Al", "Al", "Al", "Al", "Al", "Al", "Al", "Al", "Al", "Al", "Al", "Al", "Al", "Al", "Al", "Al", "Al", "Al", "Al", "Al", "Al", "Al", "Al", "Al", "Al", "Al", "Al", "Al", "Al", "Al", "Al", "Al", "Al", "Al", "Al"], "positions_angstrom": [[-8.55, -4.792, 5.5], [-12.825, -4.792, 5.5], [-4.275, -0.958, 5.5], [-8.55, -0.958, 5.5], [-12.825, -8.625, 5.5], [-4.275, 2.875, 5.5], [-10.688, -6.708, 6.094], [-14.963, -6.708, 6.094], [-6.413, -2.875, 6.094], [-10.688, -2.875, 6.094], [-2.138, 0.958, 6.094], [-6.413, 0.958, 6.094], [-10.688, -4.791, 7.699], [-10.688, -8.624, 7.699], [-6.413, -0.958, 7.699], [-6.413, -4.791, 7.699], [-14.963, -8.624, 7.699], [-2.138, -0.958, 7.699], [-8.55, -6.708, 8.384], [-12.825, -6.708, 8.384], [-4.275, -2.875, 8.384], [-8.55, -2.875, 8.384], [-12.825, -10.541, 8.384], [-4.275, 0.958, 8.384], [-10.696, -4.803, 10.707], [-10.702, -8.632, 10.716], [-6.419, -0.957, 10.701], [-6.423, -4.808, 10.706], [-14.966, -8.614, 10.724], [-2.146, -0.943, 10.716], [-8.562, -6.726, 11.386], [-12.832, -6.71, 11.394], [-4.286, -2.878, 11.35], [-8.561, -2.909, 11.378], [-12.838, -10.531, 11.392], [-4.285, 0.998, 11.39], [-8.572, -4.817, 12.945], [-12.831, -4.801, 12.933], [-4.298, -0.974, 12.858], [-8.552, -0.946, 12.874], [-12.833, -8.619, 12.962], [-4.283, 2.902, 12.954], [-10.705, -6.734, 13.796], [-14.965, -6.696, 13.782], [-6.479, -2.926, 13.796], [-10.7, -2.907, 13.757], [-2.145, 1.002, 13.845], [-6.367, 1.002, 13.816], [-21.4, -8.804, 15.354], [-23.068, -10.416, 16.725], [-17.098, -6.3, 16.291], [-21.211, -6.338, 16.318], [-19.321, -11.47, 16.64], [-21.424, -12.402, 15.385], [-10.943, -1.584, 16.488], [-13.457, -2.537, 16.445], [-16.826, -3.326, 16.242], [-15.015, -8.288, 16.394], [-19.0, -8.426, 16.421], [-13.022, 0.31, 16.294], [-11.404, -4.608, 16.301], [-14.503, -5.08, 16.358], [-18.759, -9.959, 18.76], [-21.435, -10.907, 18.745], [-15.474, -6.484, 18.665], [-18.183, -7.265, 18.742], [-20.983, -8.146, 18.486], [-19.425, -12.815, 18.865], [-9.328, -2.099, 18.665], [-12.059, -2.962, 18.739], [-14.859, -3.721, 18.702], [-17.582, -4.559, 18.622], [-16.05, -9.229, 18.754], [-11.517, -0.192, 18.762], [-14.221, -1.007, 18.678], [-12.727, -5.656, 18.613], [-17.194, -10.4, 21.005], [-19.942, -11.222, 21.005], [-13.835, -6.841, 21.005], [-16.583, -7.663, 21.005], [-19.331, -8.484, 21.005], [-22.079, -9.305, 21.005], [-7.727, -2.46, 21.005], [-10.476, -3.282, 21.005], [-13.224, -4.103, 21.005], [-15.972, -4.925, 21.005], [-18.72, -5.746, 21.005], [-9.865, -0.544, 21.005], [-12.613, -1.365, 21.005], [-15.361, -2.187, 21.005], [-20.451, -9.67, 23.308], [-23.199, -10.492, 23.308], [-17.092, -6.111, 23.308], [-19.84, -6.932, 23.308], [-18.313, -11.587, 23.308], [-21.062, -12.408, 23.308], [-10.985, -1.73, 23.308], [-13.733, -2.552, 23.308], [-16.481, -3.373, 23.308], [-14.954, -8.028, 23.308], [-17.702, -8.849, 23.308], [-13.122, 0.186, 23.308], [-11.595, -4.468, 23.308], [-14.344, -5.29, 23.308]]}, "structure_relaxed_by_DFT": {"cell_angstrom": [[-4.275, 3.833, 0.0], [-12.825, -11.499, 0.0], [0.0, 0.0, 28.808]], "elements": ["Y", "Y", "Y", "Y", "Y", "Y", "Si", "Si", "Si", "Si", "Si", "Si", "Si", "Si", "Si", "Si", "Si", "Si", "Y", "Y", "Y", "Y", "Y", "Y", "Y", "Y", "Y", "Y", "Y", "Y", "Si", "Si", "Si", "Si", "Si", "Si", "Si", "Si", "Si", "Si", "Si", "Si", "Y", "Y", "Y", "Y", "Y", "Y", "Al", "Al", "Al", "Al", "Al", "Al", "Al", "Al", "Al", "Al", "Al", "Al", "Al", "Al", "Al", "Al", "Al", "Al", "Al", "Al", "Al", "Al", "Al", "Al", "Al", "Al", "Al", "Al", "Al", "Al", "Al", "Al", "Al", "Al", "Al", "Al", "Al", "Al", "Al", "Al", "Al", "Al", "Al", "Al", "Al", "Al", "Al", "Al", "Al", "Al", "Al", "Al", "Al", "Al", "Al", "Al"], "positions_angstrom": [[-8.55, -4.792, 5.5], [-12.825, -4.792, 5.5], [-4.275, -0.958, 5.5], [-8.55, -0.958, 5.5], [-12.825, -8.625, 5.5], [-4.275, 2.875, 5.5], [-10.688, -6.708, 6.094], [-14.963, -6.708, 6.094], [-6.413, -2.875, 6.094], [-10.688, -2.875, 6.094], [-2.138, 0.958, 6.094], [-6.413, 0.958, 6.094], [-10.688, -4.791, 7.699], [-10.688, -8.624, 7.699], [-6.413, -0.958, 7.699], [-6.413, -4.791, 7.699], [-14.963, -8.624, 7.699], [-2.138, -0.958, 7.699], [-8.55, -6.708, 8.384], [-12.825, -6.708, 8.384], [-4.275, -2.875, 8.384], [-8.55, -2.875, 8.384], [-12.825, -10.541, 8.384], [-4.275, 0.958, 8.384], [-10.694, -4.803, 10.711], [-10.695, -8.631, 10.723], [-6.424, -0.946, 10.706], [-6.432, -4.798, 10.706], [-14.96, -8.609, 10.729], [-2.137, -0.935, 10.721], [-8.559, -6.726, 11.394], [-12.826, -6.708, 11.404], [-4.288, -2.861, 11.331], [-8.565, -2.901, 11.366], [-12.832, -10.528, 11.402], [-4.28, 1.006, 11.384], [-8.574, -4.814, 12.931], [-12.824, -4.796, 12.946], [-4.289, -0.954, 12.832], [-8.573, -0.936, 12.837], [-12.825, -8.624, 12.96], [-4.274, 2.906, 12.949], [-10.701, -6.73, 13.77], [-14.95, -6.701, 13.76], [-6.492, -2.888, 13.742], [-10.693, -2.884, 13.715], [-2.142, 0.997, 13.821], [-6.377, 0.998, 13.772], [-21.407, -8.846, 15.332], [-23.154, -10.428, 16.677], [-17.098, -6.312, 16.272], [-21.192, -6.359, 16.293], [-19.308, -11.502, 16.576], [-21.462, -12.359, 15.361], [-10.95, -1.643, 16.483], [-13.519, -2.514, 16.434], [-16.762, -3.356, 16.253], [-15.003, -8.267, 16.399], [-19.009, -8.465, 16.391], [-13.04, 0.287, 16.247], [-11.478, -4.56, 16.281], [-14.46, -5.111, 16.352], [-18.722, -10.002, 18.722], [-21.444, -10.887, 18.695], [-15.461, -6.489, 18.638], [-18.179, -7.29, 18.714], [-20.92, -8.149, 18.497], [-19.398, -12.801, 18.825], [-9.297, -2.08, 18.653], [-12.068, -2.957, 18.714], [-14.875, -3.712, 18.669], [-17.584, -4.583, 18.611], [-16.041, -9.241, 18.729], [-11.5, -0.183, 18.737], [-14.217, -0.989, 18.646], [-12.732, -5.664, 18.616], [-17.18, -10.397, 20.977], [-19.928, -11.218, 20.977], [-13.821, -6.837, 20.977], [-16.569, -7.659, 20.977], [-19.317, -8.48, 20.977], [-22.065, -9.302, 20.977], [-7.713, -2.457, 20.977], [-10.462, -3.278, 20.977], [-13.21, -4.1, 20.977], [-15.958, -4.921, 20.977], [-18.706, -5.742, 20.977], [-9.851, -0.54, 20.977], [-12.599, -1.362, 20.977], [-15.347, -2.183, 20.977], [-20.437, -9.667, 23.28], [-23.185, -10.488, 23.28], [-17.078, -6.107, 23.28], [-19.826, -6.929, 23.28], [-18.299, -11.583, 23.28], [-21.048, -12.405, 23.28], [-10.971, -1.727, 23.28], [-13.719, -2.548, 23.28], [-16.467, -3.369, 23.28], [-14.94, -8.024, 23.28], [-17.688, -8.845, 23.28], [-13.108, 0.19, 23.28], [-11.581, -4.465, 23.28], [-14.33, -5.286, 23.28]]}, "notes_on_the_results": {"warnings": ["The first layer's atoms have moved sideways against one another by 0.6 Å in rms, so that layer has turned or rearranged under the rest of the film, and the results are for that structure. In PET-MAD this placing takes 1.65 J/m² to part, against a median of 1.63 for all 16.", "The ceramic's top, from which the height is taken, is at its highest Y, and 0.24 Å above the bare face's. Of the atoms in its outer 1 Å, 6 of 6 Y have risen by 0.14 to 0.24 Å and 2 of 6 Si have sunk by 0.16 Å. The rest have kept their heights within 0.1 Å.", "By PET-MAD's energies of known phases, these two would react, by 0.07 eV an atom. This is their contact before any new phase has grown."]}, "run_times": ["search of a film's placings with PET-MAD (104 atoms): 116 s on 16 vCPUs (AMD EPYC).", "r²SCAN+rVV10 relaxation of a slab, 5 runs (48 to 104 atoms): 42 to 1,141 s each on 16 vCPUs (Intel Xeon)."]}